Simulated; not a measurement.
{"material": "amorphous SiO₂/largely crystalline HfO₂ with an oxide layer of Th, at 10.9×10¹⁴ cations/cm²", "family": "thinner and thicker dipole layers between amorphous silica and largely crystalline hafnia", "design": {"dopant": "Th", "codopant": null, "share": 50, "cations": 12}, "added_cations_1e14_per_cm2": {"Th": 10.88}, "method": "Learned potentials made this structure. NEP89 quenched the two films, and PET-MAD relaxed them, and then, with every mass set to 25 u, melted the middle of the stack at 5000 K, held it at 3200 K for 4.5 ps, cooled it to 1400 K in 9 ps and then to 100 K, and relaxed it. r²SCAN at 500 eV (PAW, Γ point, dipole correction) then relaxed it for up to 12 steps, towards 0.12 eV/Å. Atoms tagged 0 stayed where the potentials put them, and those tagged 2 moved as one body. The undoped stacks' and crystalline oxides' values were calculated beforehand in the DFT code, with the same PAW files. A threshold shift is the vacuum step of a blank, which is the same stack with a layer of HfO₂, less this stack's. The blank's layer has as many cations as this one. What HSE06 adds to the blank is taken from a blank with eight. No cell was tested for whether bonds still join the silica to the hafnia.", "check_against_measurements": "At this dose the method failed its check. With La, Al and Y, mean shifts from the blank were 0.37 V off, where predicting no shift gives 0.29, though the three came out in the measured order. From the stack with no layer, which wasn't the check's zero, they were 0.20 V off. The measured values were interpolated or scaled from other doses, and the other elements and quantities are unchecked at this one. No measured shift was compared for Th.", "limits": "There is no silicon channel, gate metal or fixed charge, and the layer was put at the interface by hand. The potentials have no explicit long-range electrostatics. PET-MAD's energies favour large dipoles more than r²SCAN's do, so it probably exaggerates differences between layers. The slab's free faces can set its gap. The melt's height is fixed by an assumed volume for each oxide, which the added thickness mostly repeats.", "note": "This is one small glass. Its step scatters from glass to glass by 0.6 to 1.2 V, depending on the layer, so only the mean of many is a prediction. A state's shares are as the DFT code divides it among the atoms, and another division would give other shares.", "zero_of_the_shifts": "The blank only adds HfO₂ to HfO₂, which should shift nothing, yet its vacuum step lies 0.41 ± 0.05 V from that of the stack with no layer, for an unknown cause. So the zero of these shifts is unsure by about that much, and those from the blank were mostly more negative than the measured ones.", "threshold_shift_of_all_cells_V": {"mean": -0.515, "standard_error": 0.069, "cells": 127, "mean_from_the_stack_with_no_layer": -0.105}, "r2SCAN": {"vacuum_step_hafnia_less_silica_eV": -0.955, "slab_gap_eV": 4.157, "highest_filled_state_shares": {"O": 0.95, "Si": 0.0, "Hf": 0.04, "Th": 0.01}, "lowest_empty_state_shares": {"O": 0.38, "Si": 0.03, "Hf": 0.01, "Th": 0.57}, "threshold_shift_V": -0.85, "largest_force_left_eV_per_angstrom": 0.101, "dopants": {"Th": {"effective_coordination_number": 6.0, "oxygen_bond_angstrom": 2.367, "share_of_its_oxygens_on_Si": 0.48, "share_of_its_oxygens_on_Hf": 0.48}}, "Si_O_Si_bridges": 37, "oxygens_on_one_Si": 22, "O_O_bonds": 0}, "structure_from_the_learned_potentials": {"cell_angstrom": [10.5, 10.5, 31.0], "elements": "O O Si O O O O Si O O O Si O O O Si O Si Si O O O O O O O Si O Si Si O O O Si O O Si O Si O Si O O O O Si O O Si O Si O O O O Si O O Si O O Si Si O O Si Si O Si Si O O O O Hf O O O O O O O O O Hf Hf O Hf Hf O O Hf O Hf O O O Hf O Hf Hf O O O O O O Hf Hf O O O Hf Hf O O Hf O Hf O O Hf O O O Hf O O O O Hf Hf O Hf O O O Hf O O O O Hf Hf O Th Th O Th O Th Th O O Th Th O O O O O Th O Th O O Th Th O O Th O O O O O O O O O", "tags": "100010011000011001001011001001101010111110011001111100111000010011110011221211122212221211122112112121212221221112121211222212211112221121112121111111111111111111111111111111111111", "positions_angstrom": [[6.373, 9.207, 9.66], [10.329, 9.98, 5.267], [3.38, 1.358, 5.97], [6.757, 5.049, 8.164], [0.668, 1.89, 13.934], [6.169, 8.656, 5.467], [4.841, 9.188, 7.649], [2.335, 9.112, 10.642], [3.421, 2.53, 13.424], [3.032, 5.545, 5.042], [8.821, 7.913, 5.343], [7.364, 7.682, 6.01], [7.902, 3.769, 6.195], [8.004, 7.414, 10.323], [3.114, 2.041, 10.151], [0.332, 0.782, 6.086], [10.494, 8.426, 7.375], [4.177, 2.104, 8.958], [10.331, 9.633, 8.465], [9.469, 2.91, 8.191], [9.02, 4.585, 10.37], [4.723, 3.605, 8.791], [4.759, 5.904, 10.057], [5.345, 0.98, 9.219], [10.488, 4.592, 6.487], [1.016, 7.548, 5.076], [10.054, 3.683, 9.519], [3.54, 8.05, 5.704], [9.413, 3.357, 6.631], [3.549, 6.126, 11.19], [2.982, 4.636, 18.066], [0.295, 0.471, 7.689], [10.439, 2.614, 10.703], [10.304, 8.426, 5.745], [2.649, 7.481, 10.949], [1.853, 0.997, 5.65], [9.78, 2.548, 14.414], [8.168, 9.028, 17.774], [5.757, 5.793, 13.35], [8.397, 1.892, 13.826], [7.756, 7.512, 11.936], [9.912, 2.078, 5.763], [6.963, 6.157, 5.707], [6.455, 3.948, 10.615], [0.827, 4.575, 8.965], [3.625, 4.202, 5.808], [1.872, 6.428, 7.208], [2.43, 10.04, 11.967], [7.68, 8.45, 9.106], [1.001, 9.343, 9.669], [5.708, 4.704, 9.407], [3.649, 4.783, 15.638], [3.558, 1.579, 7.577], [3.666, 2.724, 5.119], [3.508, 9.2, 14.47], [5.049, 9.888, 9.065], [5.903, 6.408, 14.808], [4.324, 0.111, 5.503], [2.386, 6.914, 5.724], [5.187, 4.408, 6.176], [7.48, 7.823, 7.61], [10.008, 7.93, 14.094], [4.714, 9.126, 6.048], [2.556, 3.998, 7.032], [8.961, 7.256, 15.205], [2.466, 4.125, 16.555], [4.978, 2.701, 13.73], [2.682, 4.803, 11.474], [6.7, 4.818, 6.553], [1.29, 4.928, 7.443], [5.092, 5.1, 19.903], [8.849, 9.59, 9.064], [6.449, 5.722, 25.894], [1.199, 8.476, 24.133], [1.354, 3.659, 21.619], [1.191, 5.749, 23.942], [7.41, 6.308, 17.458], [9.921, 4.397, 18.19], [9.548, 4.115, 13.906], [4.703, 8.478, 24.121], [4.702, 0.503, 23.936], [6.45, 0.472, 25.889], [6.348, 4.309, 22.268], [2.947, 5.724, 25.888], [9.952, 9.596, 24.431], [8.198, 1.759, 25.526], [2.178, 1.856, 21.543], [8.198, 7.008, 25.523], [1.098, 0.156, 21.56], [2.972, 9.925, 22.269], [9.526, 6.848, 21.378], [4.699, 1.761, 25.52], [4.698, 3.227, 24.131], [4.653, 0.445, 21.81], [6.408, 10.078, 22.288], [9.949, 8.161, 25.958], [3.228, 7.13, 21.842], [6.877, 10.409, 19.002], [6.447, 8.164, 25.945], [6.21, 3.362, 20.322], [4.699, 7.013, 25.515], [8.304, 9.604, 20.264], [6.447, 2.914, 25.955], [9.153, 7.823, 12.679], [1.195, 3.224, 24.13], [9.946, 5.719, 25.894], [8.205, 8.473, 24.133], [4.321, 8.905, 18.25], [9.944, 4.343, 24.423], [9.946, 2.912, 25.951], [1.356, 0.426, 19.51], [10.401, 9.453, 14.486], [8.259, 5.371, 21.858], [2.946, 4.344, 24.423], [1.285, 5.599, 20.648], [2.952, 8.163, 25.944], [4.828, 5.935, 21.744], [9.952, 0.471, 25.902], [1.07, 5.411, 18.679], [9.982, 4.234, 22.329], [2.947, 2.913, 25.95], [2.952, 9.596, 24.419], [8.205, 0.498, 23.945], [4.7, 5.748, 23.938], [9.937, 9.787, 22.407], [1.197, 1.76, 25.522], [2.954, 0.472, 25.887], [1.022, 8.718, 20.653], [6.697, 6.762, 21.467], [1.315, 3.306, 19.552], [1.209, 8.992, 18.494], [6.449, 4.345, 24.425], [8.196, 3.22, 24.131], [1.196, 7.01, 25.522], [4.604, 2.276, 21.013], [5.861, 10.261, 17.221], [8.196, 5.748, 23.941], [1.267, 7.171, 21.852], [2.207, 2.532, 16.735], [3.021, 4.446, 22.327], [1.195, 0.501, 23.941], [6.088, 8.387, 19.133], [6.456, 9.596, 24.42], [8.326, 0.396, 21.797], [3.004, 10.381, 17.631], [5.424, 5.024, 17.347], [10.097, 1.939, 18.597], [7.182, 6.0, 12.473], [4.994, 9.952, 12.945], [4.722, 10.484, 19.758], [7.995, 3.608, 12.019], [9.093, 5.064, 16.187], [1.19, 5.159, 16.377], [0.268, 0.115, 17.278], [2.801, 7.112, 15.096], [7.108, 1.498, 15.895], [6.465, 10.01, 14.647], [9.604, 2.569, 16.047], [1.704, 8.419, 16.448], [0.043, 7.192, 18.501], [4.396, 6.42, 12.655], [1.927, 2.659, 11.822], [4.714, 7.458, 16.845], [6.924, 8.274, 16.116], [7.91, 4.475, 20.103], [0.885, 7.057, 14.022], [3.267, 1.88, 18.99], [8.2, 7.451, 19.493], [8.015, 1.31, 17.995], [6.539, 8.486, 12.346], [1.55, 0.082, 15.495], [7.18, 3.912, 16.316], [2.795, 7.857, 18.875], [5.372, 2.903, 18.427], [5.208, 2.367, 15.289], [5.748, 4.14, 13.343], [3.77, 9.509, 9.936], [7.124, 1.482, 20.492], [9.909, 1.473, 20.964], [5.762, 1.606, 12.799]]}, "structure_after_r2SCAN": {"cell_angstrom": [10.5, 10.5, 31.0], "elements": "O O Si O O O O Si O O O Si O O O Si O Si Si O O O O O O O Si O Si Si O O O Si O O Si O Si O Si O O O O Si O O Si O Si O O O O Si O O Si O O Si Si O O Si Si O Si Si O O O O Hf O O O O O O O O O Hf Hf O Hf Hf O O Hf O Hf O O O Hf O Hf Hf O O O O O O Hf Hf O O O Hf Hf O O Hf O Hf O O Hf O O O Hf O O O O Hf Hf O Hf O O O Hf O O O O Hf Hf O Th Th O Th O Th Th O O Th Th O O O O O Th O Th O O Th Th O O Th O O O O O O O O O", "tags": "100010011000011001001011001001101010111110011001111100111000010011110011221211122212221211122112112121212221221112121211222212211112221121112121111111111111111111111111111111111111", "positions_angstrom": [[6.372, 9.223, 9.667], [10.329, 9.98, 5.267], [3.38, 1.358, 5.97], [6.757, 5.049, 8.164], [0.807, 1.926, 13.673], [6.169, 8.656, 5.467], [4.841, 9.188, 7.649], [2.328, 9.175, 10.644], [3.517, 2.457, 13.162], [3.032, 5.545, 5.042], [8.821, 7.913, 5.343], [7.364, 7.682, 6.01], [7.902, 3.769, 6.195], [8.027, 7.379, 10.203], [3.093, 2.009, 10.109], [0.332, 0.782, 6.086], [10.494, 8.426, 7.375], [4.184, 2.109, 8.952], [10.331, 9.633, 8.465], [9.469, 2.91, 8.191], [8.949, 4.699, 10.204], [4.723, 3.605, 8.791], [4.748, 5.995, 9.881], [5.384, 1.005, 9.179], [10.488, 4.592, 6.487], [1.016, 7.548, 5.076], [10.009, 3.755, 9.48], [3.54, 8.05, 5.704], [9.413, 3.357, 6.631], [3.607, 6.212, 11.062], [3.21, 4.677, 17.661], [0.295, 0.471, 7.689], [10.309, 2.706, 10.706], [10.304, 8.426, 5.745], [2.695, 7.546, 10.867], [1.853, 0.997, 5.65], [9.923, 2.572, 14.175], [8.341, 9.066, 17.385], [5.884, 5.813, 13.159], [8.558, 1.886, 13.611], [7.908, 7.459, 11.819], [9.912, 2.078, 5.763], [6.963, 6.157, 5.707], [6.388, 4.01, 10.604], [0.85, 4.563, 8.967], [3.625, 4.202, 5.808], [1.872, 6.428, 7.208], [2.377, 10.062, 11.975], [7.68, 8.472, 9.079], [1.004, 9.361, 9.646], [5.693, 4.735, 9.372], [3.812, 4.807, 15.226], [3.558, 1.579, 7.577], [3.666, 2.724, 5.119], [3.8, 9.234, 14.19], [5.056, 9.916, 9.051], [6.05, 6.422, 14.61], [4.324, 0.111, 5.503], [2.386, 6.914, 5.724], [5.187, 4.408, 6.176], [7.48, 7.823, 7.61], [10.225, 7.958, 13.802], [4.714, 9.126, 6.048], [2.556, 3.998, 7.032], [9.153, 7.299, 14.901], [2.651, 4.164, 16.171], [5.049, 2.734, 13.515], [2.749, 4.898, 11.376], [6.7, 4.818, 6.553], [1.29, 4.928, 7.443], [5.31, 5.111, 19.498], [8.835, 9.626, 9.034], [6.7, 5.746, 25.494], [1.45, 8.5, 23.733], [1.607, 3.679, 21.232], [1.441, 5.772, 23.542], [7.605, 6.353, 17.11], [10.147, 4.42, 17.845], [9.724, 4.125, 13.627], [4.953, 8.502, 23.721], [4.952, 0.527, 23.536], [6.7, 0.496, 25.489], [6.583, 4.288, 21.872], [3.197, 5.747, 25.488], [10.202, 9.62, 24.031], [8.448, 1.783, 25.126], [2.41, 1.871, 21.181], [8.448, 7.032, 25.123], [1.336, 0.178, 21.147], [3.217, 9.938, 21.869], [9.72, 6.831, 20.962], [4.95, 1.784, 25.12], [4.948, 3.25, 23.731], [4.88, 0.488, 21.423], [6.634, 10.088, 21.901], [10.199, 8.184, 25.558], [3.453, 7.146, 21.446], [7.078, 10.426, 18.664], [6.697, 8.187, 25.545], [6.438, 3.366, 19.926], [4.949, 7.037, 25.115], [8.53, 9.62, 19.884], [6.697, 2.937, 25.555], [9.367, 7.795, 12.397], [1.445, 3.248, 23.73], [10.196, 5.743, 25.494], [8.455, 8.497, 23.733], [4.498, 8.962, 17.896], [10.195, 4.366, 24.023], [10.196, 2.935, 25.551], [1.603, 0.453, 19.114], [10.57, 9.49, 14.156], [8.497, 5.342, 21.462], [3.196, 4.368, 24.023], [1.509, 5.627, 20.284], [3.203, 8.186, 25.544], [5.044, 5.938, 21.344], [10.203, 0.494, 25.502], [1.294, 5.433, 18.326], [10.224, 4.237, 21.935], [3.197, 2.936, 25.55], [3.202, 9.619, 24.02], [8.455, 0.521, 23.545], [4.95, 5.772, 23.538], [10.184, 9.795, 22.016], [1.448, 1.783, 25.122], [3.204, 0.495, 25.487], [1.233, 8.729, 20.258], [6.922, 6.742, 21.076], [1.574, 3.328, 19.173], [1.356, 9.002, 18.084], [6.699, 4.368, 24.025], [8.446, 3.243, 23.731], [1.446, 7.034, 25.122], [4.807, 2.31, 20.58], [6.046, 10.308, 16.893], [8.447, 5.771, 23.542], [1.495, 7.208, 21.474], [2.35, 2.587, 16.362], [3.284, 4.464, 21.925], [1.445, 0.525, 23.542], [6.264, 8.424, 18.779], [6.706, 9.619, 24.02], [8.572, 0.406, 21.411], [3.252, 10.458, 17.208], [5.628, 5.084, 16.987], [10.326, 1.967, 18.204], [7.333, 5.96, 12.342], [5.201, 10.029, 12.679], [4.898, 10.513, 19.389], [8.043, 3.538, 11.864], [9.307, 5.148, 15.878], [1.384, 5.211, 16.019], [0.489, 0.148, 16.887], [3.033, 7.135, 14.792], [7.21, 1.607, 15.658], [6.651, 10.165, 14.364], [9.789, 2.63, 15.791], [1.89, 8.475, 16.08], [0.223, 7.193, 18.1], [4.534, 6.474, 12.472], [1.906, 2.826, 11.701], [4.877, 7.497, 16.514], [7.097, 8.357, 15.733], [8.13, 4.475, 19.698], [1.086, 7.074, 13.733], [3.512, 1.889, 18.571], [8.369, 7.468, 19.13], [8.215, 1.342, 17.685], [6.72, 8.415, 12.33], [1.784, 0.1, 15.088], [7.364, 3.989, 15.903], [2.961, 7.9, 18.474], [5.637, 2.916, 18.01], [5.241, 2.375, 15.071], [5.78, 4.185, 13.194], [3.793, 9.612, 9.972], [7.307, 1.487, 20.164], [10.133, 1.481, 20.574], [5.949, 1.73, 12.58]]}, "run_times": ["melt and quench of 2 cells with the learned potential PET-MAD, 64 runs (180 atoms): 2,198 to 5,347 s each on 4 vCPUs (AMD EPYC, Intel Xeon).", "r²SCAN relaxation, 127 runs (180 atoms): 214 to 1,680 s each on 16 vCPUs (AMD EPYC, Intel Xeon).", "HSE06 single point, 4 runs (180 atoms): 546 to 1,137 s each on 16 vCPUs (AMD EPYC, Intel Xeon)."]}